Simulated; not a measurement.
{"formula": "La3Zn3Si", "space_group": "Imm2", "property": "Bader charges", "method": {"name": "r²SCAN, with Bader's analysis of the density", "program": "our DFT code", "known_error": "In our tests on over 100 crystals, our DFT code's and VASP's mean charges of an element differed by 0.01 e in the median, and by about 0.3 e at most, in perchlorates, where our DFT code's match a calculation with all the electrons."}, "notes": ["Sites are numbered by element in the order of the structure's list, and are given only where an element's atoms differ by 0.05 e or more.", "A Bader charge is not an oxidation state: in a salt it's usually smaller, and in an alloy it also counts how the atoms share the space.", "Our own script averages the atoms' charges, and gives any maximum of the density on a bond between two like atoms of a non-metal or metalloid to those atoms.", "The remaining notes are on the crystal's structure and ground state.", "r²SCAN can give a metal moments that are too large, or that the real one lacks, and can choose the wrong order."], "caution": "Some of these results are doubtful; see the notes after them.", "structure": {"cell": {"a": 4.351, "b": 4.191, "c": 19.744}, "sites": [["La", "2a", 0, 0, 0], ["La", "2a", 0, 0, 0.3724], ["La", "2b", 0, 0.5, 0.1764], ["Zn", "2a", 0, 0, 0.55], ["Zn", "2a", 0, 0, 0.8178], ["Zn", "2b", 0, 0.5, 0.7455], ["Si", "2b", 0, 0.5, 0.6201]], "relaxed_in": "r²SCAN", "starting_structure": "a calculated one from the Alexandria database"}, "values": {"mean_charges_e": null}, "ground_state": {"method": "r²SCAN", "program": "our DFT code", "energy_above_hull_meV_per_atom": 59, "magnetic_order": "antiferromagnetic"}, "notes_on_the_results": {"notes": ["A run for this analysis departs from the ground state's: a moment differs by 0.34 μB. So one of the two isn't converged, or they are in different states. For that reason its figures, which follow, don't count as the crystal's values.", "Bader charges, in e, as each element's mean: La +1.22, Zn −0.82 and Si −1.19.", "Where an element's atoms differ, their charges by site are: La1 +1.13, La2 +1.07, La3 +1.45, Zn1 −0.86, Zn2 −1.01 and Zn3 −0.58.", "The atoms' regions have mean volumes, in Å³, of: La 27.1, Zn 24.5 and Si 25.1."]}, "run_times": {"this_property": ["Our DFT code, r²SCAN single point with Bader charges, 2 runs (14 atoms, 256 k-points, spin-polarised): 4.5 to 6.7 min each on 16 vCPUs (AMD EPYC)."]}}